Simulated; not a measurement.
{"formula": "CdGa4As4Se", "space_group": "R3m", "property": "Seebeck coefficient against doping and temperature", "of": {"carriers": "holes"}, "method": {"name": "Boltzmann equation at a constant relaxation time, on r²SCAN's bands with spin–orbit coupling", "program": "The DFT code and BoltzTraP2 26.3.1", "known_error": "In our tests on 18 doped crystals with gaps under 1 eV in r²SCAN, it missed 76 measured coefficients by 24 μV/K in the median, and nine in ten by under 100. Our checks add no k-points between the lines that a note describes, so a value can occasionally be off by several times what they show, above all where many bands cross near an edge, as in a supercell."}, "notes": ["Each mass is that of one parabolic band with as many holes and the same conductivity or Seebeck coefficient. Those are of the holes alone, and count the undoped crystal's own among them.", "The values without an axis are for grains of all orientations side by side.", "While one sign of carrier conducts, the coefficient depends on how the relaxation time changes with energy, and not on its length. The second set of values has scattering in proportion to the density of states, which in doped crystals missed measurements by more, nearly always falling short, and sometimes had the wrong sign.", "Doping only moves the Fermi level in the static crystal's bands, which is crude at 10²¹ per cm³. Phonon drag and polarons are left out, and whether the crystal can be so doped or so heated isn't calculated."], "caution": "Some of these results are doubtful; see the notes after them.", "values": {"net_doping_per_cm3": [1e+18, 1e+19, 1e+20, 1e+21], "seebeck_coefficient_microvolt_per_K": {"300 K": [368, 194, 85, 40], "600 K": [510, 320, 164, 76], "900 K": [336, 402, 230, 108]}, "seebeck_coefficient_with_scattering_by_density_of_states_microvolt_per_K": {"300 K": [270, 97, 33, 18], "600 K": [368, 209, 75, 32], "900 K": [-395, 198, 122, 47]}, "seebeck_coefficient_by_axis_microvolt_per_K": {"a": {"300 K": [365, 191, 81, 37], "600 K": [503, 312, 156, 71], "900 K": [365, 392, 219, 103]}, "c": {"300 K": [418, 245, 122, 53], "600 K": [581, 392, 221, 95], "900 K": [182, 469, 290, 124]}}, "conductivity_over_relaxation_time_1e18_per_ohm_m_s": {"300 K": [0.075, 0.64, 4.1, 33], "600 K": [0.049, 0.47, 3.9, 33], "900 K": [0.054, 0.4, 3.7, 32]}, "conductivity_over_relaxation_time_by_axis_1e18_per_ohm_m_s": {"a": {"300 K": [0.11, 0.91, 5.5, 38], "600 K": [0.066, 0.64, 5.1, 38], "900 K": [0.068, 0.52, 4.7, 37]}, "c": {"300 K": [0.012, 0.11, 1.2, 22], "600 K": [0.013, 0.13, 1.4, 22], "900 K": [0.026, 0.15, 1.6, 22]}}, "undoped_seebeck_coefficient_microvolt_per_K": {"300 K": -810, "600 K": -449, "900 K": -308}, "undoped_seebeck_coefficient_with_scattering_by_density_of_states_microvolt_per_K": {"300 K": -1075, "600 K": -531, "900 K": -344}, "undoped_seebeck_coefficient_by_axis_microvolt_per_K": {"a": {"300 K": -714, "600 K": -411, "900 K": -289}, "c": {"300 K": -1083, "600 K": -550, "900 K": -359}}, "undoped_conductivity_over_relaxation_time_1e18_per_ohm_m_s": {"300 K": 3.2e-06, "600 K": 0.0049, "900 K": 0.073}, "undoped_conductivity_over_relaxation_time_by_axis_1e18_per_ohm_m_s": {"a": {"300 K": 3.5e-06, "600 K": 0.0054, "900 K": 0.08}, "c": {"300 K": 2.5e-06, "600 K": 0.004, "900 K": 0.059}}, "undoped_carriers_of_each_sign_per_cm3": {"300 K": 5500000000000.0, "600 K": 1e+16, "900 K": 1.8e+17}, "fermi_level_below_the_valence_band_top_eV": {"300 K": [-0.04, 0.02, 0.13, 0.4], "600 K": [-0.17, -0.05, 0.1, 0.39], "900 K": [-0.32, -0.14, 0.06, 0.37]}, "conductivity_mass_in_electron_masses": {"300 K": [0.37, 0.44, 0.69, 0.86], "600 K": [0.58, 0.6, 0.73, 0.86], "900 K": [0.7, 0.71, 0.77, 0.87]}, "seebeck_mass_in_electron_masses": {"300 K": [0.38, 0.42, 0.65, 1.3], "600 K": [0.57, 0.59, 0.75, 1.3], "900 K": [0.77, 0.78, 0.89, 1.3]}, "highest_power_factor_over_relaxation_time_1e10_W_per_m_K2_s": {"300 K": 5.3, "600 K": 19, "900 K": 37}, "doping_at_that_power_factor_per_cm3": {"300 K": 1e+21, "600 K": 1e+21, "900 K": 1e+21}, "seebeck_coefficient_at_that_power_factor_microvolt_per_K": {"300 K": 40, "600 K": 76, "900 K": 108}, "with_a_coefficient_of_at_least_100_microvolt_per_K": {"highest_power_factor_over_relaxation_time_1e10_W_per_m_K2_s": {"300 K": 2.9, "600 K": 16}, "doping_at_that_power_factor_per_cm3": {"300 K": 6e+19, "600 K": 5e+20}, "seebeck_coefficient_at_that_power_factor_microvolt_per_K": {"300 K": 101, "600 K": 100}}, "gap_of_these_bands_eV": 0.64}, "structure": {"cell": {"a": 4.042, "c": 50.452}, "sites": [["Cd", "3a", 0, 0, 0], ["Ga", "3a", 0, 0, 0.1964], ["Ga", "3a", 0, 0, 0.4004], ["Ga", "3a", 0, 0, 0.5941], ["Ga", "3a", 0, 0, 0.7984], ["As", "3a", 0, 0, 0.0513], ["As", "3a", 0, 0, 0.2453], ["As", "3a", 0, 0, 0.4493], ["As", "3a", 0, 0, 0.8473], ["Se", "3a", 0, 0, 0.6422]], "relaxed_in": "r²SCAN", "starting_structure": "a calculated one from the Materials Project"}, "ground_state": {"method": "r²SCAN", "program": "dft", "energy_above_hull_meV_per_atom": 24, "magnetic_order": "none"}, "notes_on_the_results": {"notes": ["The undoped crystal's own electrons and holes change the coefficient by 10 μV/K or more up to 10¹⁸ per cm³ at 900 K, and the second set's often at heavier doping and lower temperature too. Those values hang on the gap, and on giving electrons and holes the same relaxation time. r²SCAN usually makes a gap too narrow. HSE06 gives these bands a gap of 1.04 eV.", "The bands have a gap of 0.64 eV, against a gap of 0.75 eV without spin–orbit coupling.", "The sums count the calculated bands' states within 1.2 eV of the band edges, with BoltzTraP2's limit on the Fermi function's argument (fd._FD_XMAX) set to 60. For the second set, our script finds the mean squared velocity at each energy in bins of 0.005 meV, on up to eight randomly shifted k-meshes.", "BoltzTraP2 interpolated the bands from 698 k-points that symmetry leaves distinct, and misses further points near the edges by about 1 meV. The crystal's lattice planes lie up to 16.8 Å apart, so each k-point near a band edge was put on a line of 16 across the zone, at right angles to those planes. As a check, the sums were repeated with lines of half as many, and with a Fourier series that is smoother from one line to the next, each time with other random shifts. That changes the given tables of Seebeck coefficients and conductivities by 2% or less, with a coefficient's size taken as at least 86 μV/K and at most 500.", "The undoped values hang on the gap, and the coefficient above all on the assumption that electrons and holes have the same relaxation time. At 300 and 600 K they hold only for a perfect crystal, since a real one's defects can outnumber so few carriers.", "The highest power factor is sought among the dopings of 10¹⁷ to 10²¹ per cm³ that give the coefficient the carriers' own sign, and leave the Fermi level within 0.5 eV of the gap. At 300, 600 and 900 K it is still rising at one of those limits. At 300 and 600 K its coefficient is under 100 μV/K in size, so the carriers' own conduction of heat would leave a poor thermoelectric.", "The remaining notes are on the crystal's structure and ground state.", "At its size, the gap in r²SCAN is typically 20 to 40% too narrow, by our tests, and can be under half the real one."]}, "run_times": {"this_property": ["r²SCAN+SOC single point with band energies, 6 runs (10 atoms, 100 k-points): from 26 s (bands at 24 k-points) to 3.7 min (bands at 200 k-points) on 16 vCPUs, summing to 13 min.", "r²SCAN+SOC single point with band energies (10 atoms, 100 k-points, bands at 12 k-points): 16 s on 16 vCPUs (AMD EPYC).", "BoltzTraP2, band interpolation and Boltzmann transport, 3 runs (10 atoms, 26 bands): from 54 s to 61 s (both of those: 698 irreducible k-points) on 4 vCPUs (AMD EPYC), summing to 2.8 min.", "Together these used 3.7 vCPU-hours."]}}